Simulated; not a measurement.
{"title": "On fluorinated α-Al₂O₃(0001), with 15.3 F per nm², one Al atom takes 2 SCH₃ in exchange for the surface's halide", "sort": "ligand exchange", "process": "A model of a step in thermal atomic layer etching. Materials and reagents are varied systematically, so this pair needn't be a known or workable etch.", "surface": "fluorinated α-Al₂O₃(0001), with 15.3 F per nm². The reacting atom is one of the top Al atoms, chosen for its bonds to F. It starts with 3 O and 3 F as neighbours, of which no F is terminal.", "notation": "Each energy is that of its equation's right side less the left, so it's negative where energy is released. What isn't in square brackets is a gas.", "series": [{"series": "On fluorides and fluorinated surfaces, a metal atom takes 2 SCH₃ in exchange for the surface's halide", "what_changes": "the surface", "here": "fluorinated α-Al₂O₃(0001), with 15.3 F per nm²"}, {"series": "On fluorinated α-Al₂O₃(0001), with 15.3 F per nm², one Al atom takes 2 of an anionic ligand in exchange for the surface's halide", "what_changes": "the ligand", "here": "SCH₃"}, {"series": "On fluorinated α-Al₂O₃(0001), with 15.3 F per nm², one Al atom takes one SCH₃ after another", "what_changes": "their number", "here": 2}], "method": {"slab": "The slab was cut from the bulk crystal, with 4 Al–O₃–Al layers, of which the lowest is held. Each outer Al and its three O were replaced by three F. Its back has the same ending, which is held too. For this record DFT relaxed all but the 28 held atoms of the slab's 126 (Al₄₂O₄₂F₄₂), in a periodic cell of 12.58 by 12.58 Å at 120° (1.37 nm²) that is 25 Å high.", "dft": "Plane-wave PAW DFT in our DFT code, with a cutoff of 570 eV (around which the plane waves fade out), the Γ point alone, Gaussian smearing of 0.02 eV and a dipole correction. Each gas is one molecule in a box, at the same cutoff. Structures were converged on r²SCAN+rVV10's own forces, to 0.03 eV/Å unless a doubt says otherwise, by our optimiser, in which a learned potential only chooses the next point. Each energy is then a single point with a search for lower electronic states, magnetic ones included. The values in HSE06-D3(BJ), rev-vdW-DF2, RPBE and ωB97M-V are such single points on r²SCAN+rVV10's structures, and not those methods' own minima or saddles. RPBE has no dispersion term, so can put a state that dispersion binds, as it does a large adsorbed molecule, far too high.", "search": "Each changed surface was searched with the potential PET-MAD-S 1.6, learned from r²SCAN without spin, with D3(BJ) added, in 144 to 480 relaxations from random starts, short hot dynamics, ligands placed anew and hops of anions. Only forms in which every ligand is whole and bonded to the reacting atom, and no other metal atom has moved by over 1.6 Å, were counted. Those counts include a deeper search, from new starts and with more moves of anions, for the surface with 2 SCH₃ on its Al atom and 2 F fewer and the surface without its Al atom and 3 F. The vacancy was also searched without the limit on moves, which gained 0.1 eV at most. Molecules' shapes and spins were searched with the learned potential OrbMol-v2. DFT relaxed the lowest one or few of each, and its own lowest is given. A lower form may exist."}, "known_errors": ["This sort missed our check against the temperatures at which chlorosilanes and TiCl₄ begin to etch fluoride powders, which tests only an order. Over 17 cases, the energy of an atom's whole removal from one flat face in r²SCAN+rVV10 put 28 of 38 like pairs (74%) in the measured order, where the mark was 75% and chance gives 50%. Those cases rest on seven slabs, and no other ligand or sort of surface was tested.", "A search with twice the effort and another seed led DFT to a form of one of the changed surfaces over 0.1 eV lower in 11 of 46 repeated cases (by up to 1.33 eV). Those repeats were made without any deeper search. On halides, slabs with 1.5 to 2.1 times the atoms changed 12 cases' energies by 0.076 eV on average (2.1% of their mean size), and by at most 0.22. VASP, on the same structures and where it found the same total moments, changed 26 cases' energies by 0.035 eV on average (1.3% of their mean size), and by at most 0.18. A finer k-mesh changed 24 cases' energies by 0.007 eV on average (0.2% of their mean size), and by at most 0.08.", "With two or more ligands on the atom, one search alone can miss a far lower form. ", "Molecules and crystals passed our check of the changes between like cases, against measured or tabulated enthalpies, which include the vibrations that these energies lack. r²SCAN+rVV10's mean errors, with their shares of the enthalpies' mean size, were 0.17 eV (5%) for 19 sublimations of halides, 0.10 eV (9%) for 13 gaseous dimers and adducts, 0.31 eV (33%) for 9 gas reactions that each exchange two to four F for Cl (half of it from InF₃ alone) and 0.33 eV (35%) for 4 reactions that form gaseous acetylacetonates. In the first two groups its values mostly lie above the enthalpies. On r²SCAN+rVV10's structures the four shares were 4, 8, 50 and 52% in HSE06-D3(BJ); 11, 10, 39 and 46% in rev-vdW-DF2; 43, 42, 41 and 53% in RPBE; 4, 5, 35 and 24% in ωB97M-V.", "Energies are electronic ones, extrapolated to no smearing, with no zero-point, thermal or entropy terms and no spin–orbit coupling. They hold for this slab and coverage, and the slab's size wasn't varied for this case.", "These are differences between minima. No barrier was calculated, nor any decomposition of the ligands, and each gas is the one written molecule, though some would condense or form larger ones."], "doubts": ["Its metal atoms are sixfold, under a closed layer of bridging F, so it's probably far less reactive than a rough fluorinated surface."], "values": [{"quantity": "energy to take up the last ligand from its acid", "definition": "[the surface with 1 SCH₃ on its Al atom and 1 F fewer] + CH₃SH → [the surface with 2 SCH₃ on its Al atom and 2 F fewer] + HF", "eV": {"r²SCAN+rVV10": 2.01, "HSE06-D3(BJ)": 1.66, "rev-vdW-DF2": 1.89, "RPBE": 2.39, "ωB97M-V": 1.9}, "agreement": "The 4 methods with dispersion agree on the sign, and span 0.35 eV, or 17% of r²SCAN+rVV10's value. RPBE, without dispersion, has the same sign as r²SCAN+rVV10."}, {"quantity": "energy for the atom to leave with its ligands", "definition": "[the surface with 2 SCH₃ on its Al atom and 2 F fewer] → [the surface without its Al atom and 3 F] + AlF(SCH₃)₂", "eV": {"r²SCAN+rVV10": 2.65, "HSE06-D3(BJ)": 2.88, "rev-vdW-DF2": 2.0, "RPBE": -0.47, "ωB97M-V": 2.7}, "agreement": "The 4 methods with dispersion agree on the sign, and span 0.88 eV, or 33% of r²SCAN+rVV10's value. RPBE, without dispersion, has the opposite sign to r²SCAN+rVV10."}, {"quantity": "energy for the atom to leave as its plain halide", "definition": "[the starting surface] → [the surface without its Al atom and 3 F] + AlF₃", "eV": {"r²SCAN+rVV10": 4.86, "HSE06-D3(BJ)": 4.6, "rev-vdW-DF2": 4.01, "RPBE": 2.45, "ωB97M-V": 4.67}, "agreement": "The 4 methods with dispersion agree on the sign, and span 0.85 eV, or 17% of r²SCAN+rVV10's value. RPBE, without dispersion, has the same sign as r²SCAN+rVV10."}, {"quantity": "energy of the whole removal from this site", "definition": "[the starting surface] + 2 CH₃SH → [the surface without its Al atom and 3 F] + AlF(SCH₃)₂ + 2 HF", "eV": {"r²SCAN+rVV10": 6.35, "HSE06-D3(BJ)": 5.9, "rev-vdW-DF2": 5.46, "RPBE": 3.89, "ωB97M-V": 6.18}, "agreement": "The 4 methods with dispersion agree on the sign, and span 0.89 eV, or 14% of r²SCAN+rVV10's value. RPBE, without dispersion, has the same sign as r²SCAN+rVV10."}], "notes": ["In the search for the surface with 2 SCH₃ on its Al atom and 2 F fewer, the learned potential met a form 0.25 eV below its own lowest, in which a ligand was no longer bonded to the reacting atom, and which DFT didn't calculate. That form was passed over, so the state may be metastable."], "states": {"about": "All of these are r²SCAN+rVV10's, unless a key names another method. An atom's number is its place in the cell, and a bonded neighbour is any atom within about 1.3 times the sum of the covalent radii. A slab's gap and edges are those of the whole thin slab at its k-points, surface states and underside included, so they aren't the material's own. Where a molecule has no bound empty level, its LUMO is a state of its box. The dipole is the whole cell's, and is positive where its positive end is on top. Numbers differ from state to state. Positions are those of the reacting atom, its ligands and their bonded neighbours, or of the atoms around a vacancy, with the vacuum along +z.", "each": [{"state": "the starting surface", "formula": "Al₄₂O₄₂F₄₂", "bonded_neighbours_Å": {"Al104": "F113 1.76, F116 1.76, F120 1.76, O79 1.92, O74 1.92, O73 1.92"}, "bonds_that_tie_it_to_the_surface_Å": {"Al104": [1.76, 1.76, 1.76, 1.92, 1.92, 1.92]}, "bader_charges_e": {"Al104": 2.62}, "gap_eV": {"r²SCAN+rVV10": 7.71, "HSE06-D3(BJ)": 8.7}, "band_edges_from_the_vacuum_eV": {"r²SCAN+rVV10": {"highest_filled": -9.32, "lowest_empty": -1.61}, "HSE06-D3(BJ)": {"highest_filled": -10.19, "lowest_empty": -1.5}}, "dipole_e_Å": -0.04, "positions_Å": "O73 1.11 0.96 10.24; O74 0.28 -1.44 10.24; O79 -1.39 0.48 10.24; Al104 0.00 0.00 11.48; F113 1.52 -0.31 12.31; F116 -1.03 -1.15 12.31; F120 -0.49 1.47 12.31"}, {"state": "the surface with 1 SCH₃ on its Al atom and 1 F fewer", "formula": "Al₄₂CH₃SO₄₂F₄₁", "other_starts_relaxed_by_dft_lie_higher_by_eV": [0.0, 0.48], "bonded_neighbours_Å": {"Al104": "F116 1.77, F113 1.78, O74 1.93, O73 1.94, O79 1.96, S126 2.25"}, "bonds_that_tie_it_to_the_surface_Å": {"Al104": [1.77, 1.78, 1.93, 1.94, 1.96]}, "ligands'_bonds_to_metal_atoms_Å": ["SCH₃: S126–Al92 2.41, S126–Al104 2.25"], "rise_from_its_starting_place_Å": 0.07, "bader_charges_e": {"Al104": 2.58, "S126": -0.83, "sum over the ligands": -0.72}, "gap_eV": {"r²SCAN+rVV10": 5.94, "HSE06-D3(BJ)": 6.68}, "dipole_e_Å": 0.26}, {"state": "the surface with 2 SCH₃ on its Al atom and 2 F fewer", "formula": "Al₄₂C₂H₆S₂O₄₂F₄₀", "bonded_neighbours_Å": {"Al104": "F113 1.79, O73 1.96, O79 1.97, O74 1.97, S130 2.26, S125 2.28"}, "bonds_that_tie_it_to_the_surface_Å": {"Al104": [1.79, 1.96, 1.97, 1.97]}, "ligands'_bonds_to_metal_atoms_Å": ["SCH₃: S125–Al92 2.39, S125–Al104 2.28", "SCH₃: S130–Al96 2.37, S130–Al104 2.26"], "rise_from_its_starting_place_Å": 0.14, "bader_charges_e": {"Al104": 2.54, "S125": -0.82, "S130": -0.84, "sum over the ligands": -1.48}, "gap_eV": {"r²SCAN+rVV10": 5.27, "HSE06-D3(BJ)": 5.97}, "band_edges_from_the_vacuum_eV": {"r²SCAN+rVV10": {"highest_filled": -6.18, "lowest_empty": -0.9}, "HSE06-D3(BJ)": {"highest_filled": -6.75, "lowest_empty": -0.78}}, "dipole_e_Å": 0.5, "positions_Å": "O73 1.11 0.97 10.30; O74 0.27 -1.45 10.30; O79 -1.38 0.48 10.35; Al92 -1.81 2.12 11.21; Al96 -0.89 -2.66 11.19; Al104 0.04 0.00 11.62; F113 1.65 -0.44 12.27; S125 -0.15 1.86 12.92; C126 -1.14 1.70 14.43; H127 -1.73 2.60 14.54; H128 -1.80 0.83 14.39; H129 -0.44 1.61 15.26; S130 -1.31 -1.18 12.99; C131 -0.26 -1.72 14.38; H132 -0.53 -2.74 14.64; H133 -0.47 -1.05 15.21; H134 0.80 -1.67 14.13"}, {"state": "CH₃SH", "formula": "CH₄S", "bonded_neighbours_Å": {"H1": "S2 1.34"}, "bader_charges_e": {"H1": -0.06, "S2": 0.02}}, {"state": "HF", "formula": "HF", "bonded_neighbours_Å": {"H1": "F2 0.92"}, "bader_charges_e": {"H1": 0.72, "F2": -0.72}}, {"state": "the surface without its Al atom and 3 F", "formula": "Al₄₁O₄₂F₃₉", "bonded_neighbours_Å": {"O74": "Al96 1.75, Al70 1.79, Al62 1.88", "O79": "Al92 1.75, Al69 1.79, Al62 1.88", "O73": "Al95 1.75, Al67 1.79, Al62 1.88", "Al96": "O74 1.75, O78 1.82, O83 1.86, F112 1.85, F118 1.86", "Al92": "O79 1.75, O76 1.82, O82 1.86, F106 1.85, F116 1.86", "Al95": "O73 1.75, O81 1.82, O88 1.86, F115 1.85, F111 1.86", "F116": "Al103 1.78, Al92 1.86", "F111": "Al99 1.78, Al95 1.86"}, "gap_eV": {"r²SCAN+rVV10": 6.72, "HSE06-D3(BJ)": 7.78}, "dipole_e_Å": 0.28, "positions_Å": "O73 7.45 11.89 10.23; O74 6.58 9.39 10.23; O79 4.84 11.39 10.23; Al92 4.46 12.93 10.98; Al95 8.96 11.46 10.98; Al96 5.44 8.29 10.98; F111 8.82 12.80 12.26; F116 3.37 12.13 12.26"}, {"state": "AlF(SCH₃)₂", "formula": "AlC₂H₆S₂F", "other_starts_relaxed_by_dft_lie_higher_by_eV": [0.1], "bonded_neighbours_Å": {"Al1": "F2 1.65, S8 2.16, S3 2.16"}, "bader_charges_e": {"Al1": 2.39, "F2": -0.88, "S3": -0.82, "S8": -0.81}, "homo_lumo_gap_eV": {"r²SCAN+rVV10": 5.05, "HSE06-D3(BJ)": 5.56}, "positions_Å": "Al1 7.76 8.14 7.01; F2 7.81 6.64 6.34; S3 9.14 8.60 8.60; C4 10.05 7.01 8.75; H5 9.95 6.66 9.78; H6 9.67 6.26 8.07; H7 11.10 7.20 8.54; S8 6.32 9.58 6.31; C9 6.74 10.99 7.41; H10 7.74 11.35 7.21; H11 6.64 10.71 8.46; H12 6.02 11.78 7.18"}, {"state": "AlF₃", "formula": "AlF₃", "bonded_neighbours_Å": {"Al1": "F4 1.63, F3 1.63, F2 1.63"}, "bader_charges_e": {"Al1": 2.6, "F4": -0.87}}]}, "run_times": ["r²SCAN+rVV10 relaxation in our DFT code, with the learned potential PET-MAD choosing the steps, 7 runs (122 to 134 atoms): 31 to 124 s each on 16 vCPUs (AMD EPYC, Intel Xeon).", "r²SCAN+rVV10 single point in our DFT code, with a search for lower electronic states, 7 runs (122 to 134 atoms): 44 to 105 s each on 16 vCPUs (AMD EPYC, Intel Xeon, Intel Xeon 6975P-C).", "search for low forms with the learned potential PET-MAD and D3(BJ), 7 runs (122 to 134 atoms): 1,740 to 4,270 s each on 16 vCPUs (AMD EPYC, Intel Xeon).", "search for low forms with the learned potential PET-MAD and D3(BJ) (126 atoms): 1,660 s on 32 vCPUs (Intel Xeon).", "rev-vdW-DF2 single point in our DFT code, with a search for lower electronic states, 5 runs (122 to 134 atoms): 33 to 86 s each on 16 vCPUs (AMD EPYC, AMD EPYC 9755, Intel Xeon).", "RPBE single point in our DFT code, with a search for lower electronic states, 5 runs (122 to 134 atoms): 27 to 53 s each on 16 vCPUs (AMD EPYC, AMD EPYC 9755, Intel Xeon).", "HSE06-D3(BJ) single point in our DFT code, with a search for lower electronic states, 3 runs (122 to 126 atoms): 11 to 13 s each on one H200.", "ωB97M-V single point in our DFT code, with a search for lower electronic states, 3 runs (122 to 126 atoms): 25 to 26 s each on one H200.", "HSE06-D3(BJ) single point in our DFT code, with a search for lower electronic states, 2 runs (130 to 134 atoms): 16 s each on one H100.", "ωB97M-V single point in our DFT code, with a search for lower electronic states, 2 runs (130 to 134 atoms): 27 to 32 s each on one H100.", "search for a molecule's low forms with the learned potential OrbMol-v2, 4 runs (2 to 12 atoms): 11 to 30 s each on 8 vCPUs (AMD EPYC).", "r²SCAN+rVV10 relaxation of a molecule in our DFT code, with the learned potential OrbMol-v2 choosing the steps, 5 runs (2 to 12 atoms): 12 to 58 s each on 16 vCPUs (AMD EPYC).", "r²SCAN+rVV10 single point of a molecule in our DFT code, with a search for lower electronic states, 5 runs (2 to 12 atoms): 29 to 83 s each on 8 vCPUs (AMD EPYC).", "rev-vdW-DF2 single point of a molecule in our DFT code, with a search for lower electronic states, 4 runs (2 to 12 atoms): 18 to 55 s each on 8 vCPUs (AMD EPYC).", "RPBE single point of a molecule in our DFT code, with a search for lower electronic states, 4 runs (2 to 12 atoms): 9 to 35 s each on 8 vCPUs (AMD EPYC).", "HSE06-D3(BJ) single point of a molecule in our DFT code, with a search for lower electronic states, 3 runs (2 to 6 atoms): 19 to 25 s each on 8 vCPUs (AMD EPYC).", "ωB97M-V single point of a molecule in our DFT code, with a search for lower electronic states, 3 runs (2 to 6 atoms): 63 to 85 s each on 8 vCPUs (AMD EPYC).", "HSE06-D3(BJ) single point of a molecule in our DFT code, with a search for lower electronic states (12 atoms): 43 s on 16 vCPUs (Intel Xeon).", "ωB97M-V single point of a molecule in our DFT code, with a search for lower electronic states (12 atoms): 174 s on 16 vCPUs (AMD EPYC)."]}